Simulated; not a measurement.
{"formula": "C10H8Cl2HgN2S2", "space_group": "C2/c", "property": "spin–orbit splittings at the band edges", "method": {"name": "r²SCAN with spin–orbit coupling", "program": "dft", "known_error": "In our tests on 11 semiconductors with no atom heavier than tellurium, r²SCAN's split-off energies were typically 5% under the measured ones (in Carrier and Wei, arXiv:cond-mat/0403409), while its gaps are usually too narrow, and its spin splittings have had only one test against measurement (Sakano et al., arXiv:1205.3005)."}, "notes": ["The bands, and so the gap, were made self-consistent with spin–orbit coupling, with no atom moved.", "The crystal has an inversion, which with time reversal keeps every level twofold, so no band's spins are split.", "Coordinates of k are in the reciprocal axes of the conventional cell.", "The remaining notes are on the crystal's structure and ground state.", "The gap in r²SCAN+rVV10 is typically 20 to 30% too narrow, by our tests."], "structure": {"cell": {"a": 12.915, "b": 9.46, "c": 11.171, "beta": 92.19}, "sites": [["N", "8f", 0.024, 0.1663, 0.0876], ["H", "8f", 0.1109, 0.3041, 0.6473], ["H", "8f", 0.1216, 0.1251, 0.4859], ["H", "8f", 0.171, 0.2223, 0.15], ["H", "8f", 0.1949, 0.4076, -0.0026], ["Hg", "4e", 0, -0.0019, 0.25], ["C", "8f", 0.0434, 0.3704, 0.9115], ["C", "8f", 0.0466, 0.29, 0.5834], ["C", "8f", 0.0526, 0.1898, 0.4935], ["C", "8f", 0.1103, 0.2439, 0.0825], ["C", "8f", 0.1235, 0.3472, -0.0032], ["S", "8f", 0.0652, 0.5021, 0.8034], ["Cl", "8f", 0.1796, 0.0484, 0.7898]], "relaxed_in": "r²SCAN+rVV10", "starting_structure": "a measured one from the Crystallography Open Database"}, "values": {"r²SCAN_gap_without_the_coupling_eV": 3.6, "r²SCAN_gap_with_the_coupling_eV": 3.59, "valence_top_at": "near k = (0, 0, 0.42)", "conduction_bottom_at": "zone-boundary point k = (0.5, 0.5, 0)", "valence_spin_splitting_meV": 0, "valence_spin_splitting_coefficient_α_eV_Å": 0, "conduction_spin_splitting_meV": 0, "conduction_spin_splitting_coefficient_α_eV_Å": 0}, "ground_state": {"method": "r²SCAN+rVV10", "program": "dft", "energy_above_hull_meV_per_atom": 288, "magnetic_order": "none"}, "notes_on_the_results": {"notes": ["Without the coupling, neither edge is a threefold level that lies clear of the other bands, so no split-off energy is given."]}, "run_times": {"this_property": ["r²SCAN single point, 2 runs (50 atoms): 8 s (18 k-points) and 20 s (60 k-points) on 16 vCPUs (AMD EPYC).", "r²SCAN single point with band energies, 3 runs (50 atoms, 18 k-points): from 14 s (bands at 15 k-points) to 27 s (bands at 44 k-points) on 16 vCPUs (AMD EPYC), summing to 67 s.", "r²SCAN+SOC single point with band energies (50 atoms, 18 k-points, with a search for the band edges over many further k-points): 36 s on 16 vCPUs (AMD EPYC).", "Together these used 35 vCPU-minutes."]}}